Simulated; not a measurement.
{"formula": "Hf2TiAg", "space_group": "P4/mmm", "property": "plasma frequency and Fermi velocity", "method": {"name": "r²SCAN", "program": "The DFT code and BoltzTraP2 26.3.1", "known_error": "In our tests on 28 metals, its plasma frequencies missed the measured ones by 13% in the median and were mostly too high, most of all in the magnets Fe and FeSn, at 1.7 and 2.6 times the measured."}, "notes": ["BoltzTraP2 interpolated the bands from 1518 irreducible k-points. The sums over the Fermi surface are at 300 K, without spin–orbit coupling. The plasma frequency is Drude's, unscreened. All electrons are taken to have one mean free path λ, which isn't calculated. Correlations that make electrons heavier are left out."], "values": {"plasma_frequency_eV": 3.14, "rms_fermi_velocity_1e5_m_per_s": 3.08, "resistivity_times_mean_free_path_1e-16_ohm_m2": 16.8, "lowest_plasma_frequency_eV": 2.51, "highest_plasma_frequency_eV": 3.41, "resistivity_times_mean_free_path_along_best_axis_1e-16_ohm_m2": 14.5, "resistivity_times_mean_free_path_along_worst_axis_1e-16_ohm_m2": 24.9}, "structure": {"cell": {"a": 3.093, "c": 8.167}, "sites": [["Hf", "2g", 0, 0, 0.2464], ["Ti", "1c", 0.5, 0.5, 0], ["Ag", "1d", 0.5, 0.5, 0.5]], "relaxed_in": "r²SCAN", "starting_structure": "a calculated one from the Alexandria database"}, "ground_state": {"method": "r²SCAN", "program": "dft", "energy_above_hull_meV_per_atom": 62, "magnetic_order": "none"}, "notes_on_the_results": {"notes": ["The plasma frequency is 3.41 eV in the ab plane and 2.51 along c, with a root mean square of 3.14. On their own k-mesh, these sums have 0.77 states per eV and atom at the Fermi level.", "The resistivity times λ is 14.5 × 10⁻¹⁶ Ω m² in the ab plane and 24.9 along c, with a harmonic mean of 16.8."]}, "run_times": {"this_property": ["r²SCAN single point with band energies, 6 runs (4 atoms, 588 k-points): from 10 s (bands at 105 k-points) to 17 s (bands at 320 k-points) on 4 vCPUs (AMD EPYC), summing to 80 s.", "r²SCAN single point with band energies (4 atoms, 588 k-points, bands at 1,518 k-points): 13 s on 16 vCPUs (AMD EPYC).", "BoltzTraP2, band interpolation and Boltzmann transport, 4 runs (4 atoms): from 3 s (3 bands, 105 irreducible k-points) to 28 s (4 bands, 1,518 irreducible k-points) on 4 vCPUs (AMD EPYC), summing to 44 s.", "Together these used 12 vCPU-minutes."]}}